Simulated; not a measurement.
{"material": "amorphous Al₅₉Sc₄₁ oxynitride with 8% N", "family": "amorphous high-κ oxides", "design": {"base": "Al", "second": "Sc", "second_percent": 41, "third": null, "third_percent": 0, "fourth": null, "fourth_percent": 0, "nitrogen": 8}, "nominal_atomic_percent": {"Al": 24.16, "N": 4.72, "O": 54.33, "Sc": 16.79}, "method": "One cell of this glass, which learned potentials quenched from the melt and DFT then relaxed. One cell's values scatter about the glass's. Springs kept the hot anions from pairing. So fast a quench leaves more disorder than a real glass has, and the composition may really crystallise or unmix. VASP then calculated the cells in r²SCAN+rVV10 at one k-point, without spin. A cell counts as relaxed if no force is over 0.15 eV/Å. A learned potential proposes how the ions follow a strain or a field, and directions in which it slides are pinned. That can leave one cell's modulus a fifth too high. The moduli are Voigt's averages, an upper bound. Neighbours are counted within 1.32 times the cation's usual distance to its three nearest anions, and their means are over the cations. The mean bond length averages each kind of bond's median. The formation energy is from the elements' crystals and molecules, whose runs had their own cutoff and k-meshes, with no correction. The electrons' responses are plain r²SCAN's. The spectrum is of independent electrons on a finer mesh, with the empty bands raised by HSE06's shift. Tauc's line is fitted where α is 30,000 to 200,000 per cm, and no gap is given where it ends well below the cells' lowest transitions. The index is at 633 nm, from ε∞ in a finite field, with that spectrum's dispersion.", "check_against_measurements": {"summary": "Against measurements on dense films and bulk glasses of oxides and oxynitrides, this method's mean error, and its root-mean-square error in a change, were: density 1% low and 5% (45 cases); Young's modulus 18% low and 21% (29 cases); index 1% high and 3% (34 cases); dielectric constant κ 3% low and 37% (76 cases); Tauc gap 13% low and 23% (31 cases, and 1 with no value). Over amorphous materials of all sorts, they were 1% high and 2% for 50 bond lengths, and 1% high and 13% for 53 coordination numbers. No formation energy or thermal conductivity was compared.", "properties": {"density": {"bar": "met", "least_change_taken_as_resolved": "12%"}, "Young's modulus": {"bar": "missed, with an error in a change of 21% (23% among films), against a bar of 11% and 64% for predicting no change", "least_change_taken_as_resolved": "26%"}, "refractive index": {"bar": "missed, with an error in a change of 4.1% among films, against a bar of 3.5% and 19% for predicting no change", "least_change_taken_as_resolved": "7%"}, "dielectric constant κ": {"bar": "missed, with an error in a change of 37% (45% among films), against a bar of 15% and 90% for predicting no change", "least_change_taken_as_resolved": "57%"}, "Tauc gap": {"bar": "missed, with an error in a change of 23%, against a bar of 9% and 39% for predicting no change", "least_change_taken_as_resolved": "26%"}, "mean bond length": {"bar": "missed, with an error in a change of 2.7% among films, against a bar of 2% and 22% for predicting no change", "least_change_taken_as_resolved": "4%"}, "mean coordination number": {"bar": "missed, with an error in a change of 13% (15% among films), against a bar of 10% and 69% for predicting no change", "least_change_taken_as_resolved": "17%"}}}, "atoms_in_the_cell": {"Al": 24, "N": 5, "O": 54, "Sc": 17}, "density_g_per_cm3": 3.383, "youngs_modulus_gpa": 147.648, "mean_coordination": 4.854, "mean_bond_length_angstrom": 1.958, "formation_energy_ev_per_atom": -3.291, "bulk_modulus_gpa": 112.106, "shear_modulus_gpa": 57.653, "failures": [], "structure_from_the_learned_potential": {"cubic_cell_side_angstrom": 10.481, "positions_angstrom": {"Al": [[5.705, 2.899, 7.462], [4.564, 1.61, 4.609], [2.491, 7.217, 7.355], [9.756, 1.27, 5.457], [0.433, 0.678, 0.478], [4.531, 1.44, 0.054], [8.574, 6.301, 7.654], [7.215, 0.071, 5.745], [7.365, 7.555, 9.969], [7.454, 2.512, 3.727], [5.618, 0.54, 2.485], [10.205, 7.181, 2.394], [7.884, 1.749, 0.995], [4.839, 5.624, 6.206], [4.041, 4.977, 9.147], [1.565, 9.561, 5.203], [2.262, 3.718, 5.188], [8.068, 9.188, 1.246], [6.79, 8.572, 7.382], [0.626, 4.364, 7.574], [7.45, 5.438, 3.011], [9.749, 9.332, 7.096], [9.177, 8.926, 4.145], [1.658, 1.436, 3.399]], "N": [[9.455, 4.925, 6.817], [5.733, 2.253, 3.273], [3.029, 2.472, 4.011], [10.201, 9.911, 5.368], [7.962, 1.664, 5.27]], "O": [[0.285, 2.155, 4.319], [6.43, 6.733, 3.506], [6.04, 4.347, 6.453], [2.029, 7.375, 9.156], [4.951, 3.537, 8.892], [6.823, 7.875, 1.123], [4.336, 0.152, 1.317], [8.342, 3.451, 0.082], [1.525, 7.344, 2.633], [3.667, 2.776, 0.879], [0.692, 4.415, 1.454], [9.373, 8.844, 2.363], [8.066, 9.83, 7.209], [6.267, 4.751, 1.809], [4.995, 1.736, 6.343], [8.718, 8.7, 10.128], [5.202, 5.914, 10.142], [7.169, 6.975, 6.864], [5.793, 9.596, 6.361], [9.793, 7.605, 7.501], [1.933, 10.17, 3.572], [6.221, 2.05, 0.304], [3.62, 4.863, 5.145], [5.009, 10.417, 4.053], [1.061, 1.717, 1.764], [3.569, 8.631, 7.677], [4.028, 6.069, 7.776], [0.091, 6.872, 0.562], [9.043, 5.652, 2.228], [8.636, 2.429, 2.443], [9.192, 0.96, 0.066], [3.983, 0.86, 8.979], [7.982, 4.198, 4.181], [7.218, 0.159, 1.771], [1.824, 7.832, 5.643], [1.069, 1.673, 9.627], [9.709, 7.256, 4.201], [10.019, 1.809, 7.148], [0.056, 3.991, 9.208], [4.136, 8.067, 3.093], [0.983, 4.82, 4.436], [3.598, 7.767, 0.701], [1.774, 3.171, 6.847], [2.43, 0.242, 6.242], [8.092, 6.027, 9.4], [0.454, 9.914, 8.226], [6.164, 8.399, 8.989], [7.403, 2.71, 7.992], [2.551, 4.833, 9.964], [1.191, 9.598, 0.589], [7.533, 9.329, 4.489], [3.537, 5.51, 2.316], [4.514, 7.16, 5.47], [1.512, 5.775, 7.08]], "Sc": [[9.608, 5.096, 0.205], [6.459, 4.091, 10.343], [9.197, 2.347, 8.962], [5.627, 8.378, 4.441], [2.098, 6.316, 0.823], [4.242, 7.776, 9.323], [4.147, 10.441, 7.258], [7.987, 3.692, 6.214], [0.167, 6.298, 5.658], [1.758, 3.188, 0.288], [4.289, 3.616, 2.59], [1.408, 1.231, 7.718], [5.184, 6.719, 1.762], [0.362, 8.404, 9.626], [2.823, 9.212, 1.94], [2.999, 6.623, 4.043], [10.145, 3.802, 3.084]]}}, "structure_relaxed_by_dft": {"cubic_cell_side_angstrom": 10.482, "positions_angstrom": {"Al": [[5.714, 2.902, 7.455], [4.567, 1.606, 4.607], [2.499, 7.218, 7.35], [9.768, 1.275, 5.465], [0.427, 0.672, 0.488], [4.516, 1.446, 0.039], [8.583, 6.308, 7.664], [7.215, 0.074, 5.739], [7.356, 7.555, 9.974], [7.465, 2.509, 3.726], [5.613, 0.543, 2.478], [10.202, 7.187, 2.387], [7.879, 1.748, 0.991], [4.832, 5.621, 6.201], [4.041, 4.971, 9.142], [1.568, 9.563, 5.208], [2.262, 3.711, 5.191], [8.067, 9.197, 1.239], [6.787, 8.584, 7.397], [0.633, 4.365, 7.582], [7.454, 5.433, 3.012], [9.745, 9.341, 7.107], [9.177, 8.933, 4.141], [1.66, 1.43, 3.398]], "N": [[9.464, 4.932, 6.825], [5.739, 2.256, 3.273], [3.033, 2.47, 4.01], [10.203, 9.912, 5.377], [7.975, 1.664, 5.267]], "O": [[0.289, 2.151, 4.317], [6.42, 6.716, 3.516], [6.037, 4.347, 6.441], [2.032, 7.384, 9.153], [4.951, 3.533, 8.884], [6.823, 7.875, 1.129], [4.33, 0.158, 1.304], [8.336, 3.439, 0.079], [1.523, 7.337, 2.632], [3.674, 2.79, 0.876], [0.692, 4.415, 1.458], [9.376, 8.852, 2.357], [8.063, 9.837, 7.214], [6.276, 4.75, 1.808], [5.017, 1.727, 6.339], [8.713, 8.697, 10.124], [5.201, 5.908, 10.144], [7.18, 6.991, 6.882], [5.796, 9.589, 6.355], [9.806, 7.612, 7.513], [1.933, 10.165, 3.575], [6.215, 2.039, 0.284], [3.615, 4.861, 5.14], [4.994, 10.416, 4.045], [1.072, 1.711, 1.762], [3.586, 8.627, 7.675], [4.028, 6.063, 7.771], [0.091, 6.87, 0.56], [9.044, 5.66, 2.227], [8.641, 2.433, 2.436], [9.187, 0.943, 0.076], [3.899, 0.9, 8.964], [7.996, 4.198, 4.18], [7.212, 0.161, 1.771], [1.827, 7.835, 5.647], [1.025, 1.686, 9.635], [9.713, 7.261, 4.197], [10.035, 1.826, 7.15], [0.057, 4.007, 9.215], [4.135, 8.06, 3.09], [0.983, 4.815, 4.441], [3.591, 7.755, 0.705], [1.781, 3.172, 6.854], [2.437, 0.236, 6.246], [8.093, 6.029, 9.409], [0.454, 9.929, 8.231], [6.151, 8.405, 9.0], [7.412, 2.718, 7.99], [2.553, 4.837, 9.964], [1.199, 9.597, 0.582], [7.533, 9.335, 4.482], [3.535, 5.506, 2.319], [4.507, 7.159, 5.47], [1.516, 5.778, 7.083]], "Sc": [[9.598, 5.093, 0.205], [6.45, 4.082, 10.344], [9.213, 2.335, 8.97], [5.624, 8.379, 4.443], [2.092, 6.305, 0.831], [4.231, 7.766, 9.328], [4.154, 10.437, 7.258], [7.999, 3.692, 6.218], [0.174, 6.307, 5.658], [1.755, 3.19, 0.288], [4.29, 3.618, 2.598], [1.445, 1.231, 7.744], [5.184, 6.713, 1.766], [0.361, 8.405, 9.62], [2.825, 9.21, 1.937], [2.999, 6.618, 4.038], [10.149, 3.801, 3.087]]}}, "run_times": ["melt and quench on the learned potential PET-MAD-S 1.6 (with VASP's single points, to correct its pressure), 6 runs (98 to 100 atoms): 3,617 to 15,554 s each on 4 vCPUs (AMD EPYC, Intel Xeon).", "r²SCAN+rVV10 relaxation in VASP, 6 runs (98 to 100 atoms): 293 to 746 s each on 16 vCPUs (AMD EPYC, Intel Xeon).", "r²SCAN response to a field in VASP, 4 runs (98 to 100 atoms): 1,163 to 2,243 s each on 16 vCPUs (AMD EPYC, Intel Xeon).", "r²SCAN+rVV10 force constants in VASP, 4 runs (98 to 100 atoms): 556 to 1,185 s each on 16 vCPUs (AMD EPYC, Intel Xeon).", "r²SCAN+rVV10 elastic constants in VASP, 6 runs (98 to 100 atoms): 806 to 2,396 s each on 16 vCPUs (AMD EPYC, Intel Xeon).", "HSE06 levels in VASP, 4 runs (98 to 100 atoms): 118 to 277 s each on 16 vCPUs (AMD EPYC, Intel Xeon).", "r²SCAN optical spectrum in VASP, 4 runs (98 to 100 atoms): 674 to 875 s each on 16 vCPUs (AMD EPYC, Intel Xeon)."]}